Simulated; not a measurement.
{"formula": "PdSe", "space_group": "P4_2/mbc", "property": "a calculation that gave no result", "of": {"calculation": "the electrons' response", "settings": {"functional": "hse06"}}, "method": {"name": "the electrons' response in HSE06, for the crystal as relaxed in r²SCAN", "program": "dft"}, "caution": "The crystal's structure or ground state is in some doubt; see the notes after the results.", "structure": {"cell": {"a": 11.688, "c": 7.057}, "sites": [["Pd", "8g", 0.1128, 0.6128, 0.25], ["Pd", "8h", 0.0448, 0.1303, 0], ["Pd", "8h", 0.2314, 0.3578, 0], ["Se", "8g", 0.4036, 0.9036, 0.25], ["Se", "16i", 0.1103, 0.823, 0.2245]], "relaxed_in": "r²SCAN", "starting_structure": "a measured one from the Crystallography Open Database"}, "ground_state": {"method": "r²SCAN", "program": "dft", "energy_above_hull_meV_per_atom": 0, "magnetic_order": "none"}, "notes_on_the_results": {"notes": ["It was stopped before it finished.", "The remaining notes are on the crystal's structure and ground state.", "In r²SCAN, a gap as narrow as this crystal's is often half the real one, or less."]}, "run_times": {"this_calculation": ["HSE06 single point (48 atoms, 8 k-points): 2.3 min on 16 vCPUs (Intel Xeon).", "HSE06 DFPT permittivity and Born charges with their ground state, unfinished (48 atoms, 8 k-points): 10 h on 32 vCPUs (Intel Xeon).", "Together these used 321 vCPU-hours."]}}